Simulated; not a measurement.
{"formula": "TiMoC2", "space_group": "R3m", "property": "Bader charges", "method": {"name": "r²SCAN, with Bader's analysis of the density", "program": "our DFT code", "known_error": "In our tests on over 100 crystals, our DFT code's and VASP's mean charges of an element differed by 0.01 e in the median, and by about 0.3 e at most, in perchlorates, where our DFT code's match a calculation with all the electrons."}, "notes": ["Sites are numbered by element in the order of the structure's list, and are given only where an element's atoms differ by 0.05 e or more.", "A Bader charge is not an oxidation state: in a salt it's usually smaller, and in an alloy it also counts how the atoms share the space.", "Our own script averages the atoms' charges, and gives any maximum of the density on a bond between two like atoms of a non-metal or metalloid to those atoms.", "Electrons between the atoms, as in an electride, count as an atom's unless the density has a maximum there."], "values": {"mean_charges_e": {"Ti": 1.78, "Mo": 1.37, "C": -1.58}, "charges_of_unlike_sites_e": {"C1": -1.5, "C2": -1.66}, "mean_basin_volumes_Å3": {"Ti": 7.8, "Mo": 11.3, "C": 11.0}}, "structure": {"cell": {"a": 3.005, "c": 15.748}, "sites": [["Ti", "3a", 0, 0, 0], ["Mo", "3a", 0, 0, 0.1758], ["C", "3a", 0, 0, 0.4226], ["C", "3a", 0, 0, 0.5902]], "relaxed_in": "r²SCAN", "starting_structure": "a calculated one from the Alexandria database"}, "ground_state": {"method": "r²SCAN", "program": "our DFT code", "energy_above_hull_meV_per_atom": 53, "magnetic_order": "none"}, "notes_on_the_results": {"notes": ["The remaining notes are on the crystal's structure and ground state.", "The crystal lies 53 meV per atom above another structure of this formula, one from our own calculations in space group P6_3/mmc."]}, "run_times": {"this_property": ["Our DFT code, r²SCAN single point with Bader charges (4 atoms, 5,324 k-points): 18 s on 4 vCPUs (AMD EPYC)."]}}